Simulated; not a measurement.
{"fragment": "HCl", "formula": "HCl", "face": "Ni(111)", "about": "Part of a network of reactions for the thermal atomic layer deposition of Ni on itself. The slab was cut from the crystal at rev-vdW-DF2's lattice (a = 3.497 Å), and is 6.1 Å thick, with its lowest 50% of atoms held. It's a magnet in rev-vdW-DF2, with up to 0.7 μB on an atom, and the learned potentials that proposed its structures take no spin. In rev-vdW-DF2's tests of this slab with Cl, CO and an adatom, a finer k-mesh than the energies' moved an energy of adsorption by up to 0.01 eV (0.8%), a wider cell (where the site was the same) by 0.007 eV (0.4%), and more held layers by 0.01 eV (0.6%), where the percentages are of those energies' mean size. r²SCAN+rVV10 makes the clean slab a stronger magnet than rev-vdW-DF2 does (0.81 μB an atom against 0.65), and can stand apart on it: counted from CH₄ and H₂, it puts a C atom 0.48 eV higher, against at most 0.13 on the pure metals without spin.", "method": "Plane-wave PAW DFT. rev-vdW-DF2 made the structures and vibrations, from starts that learned potentials proposed, and r²SCAN+rVV10, optB88-vdW and RPBE are single points on those structures. optB88-vdW is close kin to rev-vdW-DF2, so their agreement shows little, and RPBE has no dispersion, so it binds large fragments too weakly. A star marks what is adsorbed. Each fragment is alone in its cell on a clean face, where a film that grows is crowded and rough. Energies are electronic, with no zero-point energy unless they say so. The slab is Ni64, with its lowest 32 atoms held, in a cell of 0.85 nm² by 22.5 Å, with a dipole correction. Its k-mesh is 2×2 shifted for structures and 3×3 shifted for energies, which are extrapolated from a Gaussian smearing of 0.2 eV. Each energy had a search for lower electronic states. rev-vdW-DF2's also tested for a magnet, and the other methods have spin only where it found one. Free molecules and solids were relaxed in rev-vdW-DF2 too, in cells and meshes of their own, and each method has one cutoff for them and the slab. Atoms count as bonded within 1.22 times the sum of their covalent radii plus 0.1 Å, and hollows of different stacking aren't told apart. Wavenumbers are with the slab held still, so by the reduced mass the stretch of a bond to one of its atoms is too low, by up to about half where that atom is much the lighter.", "search": "The learned potential PET-MAD relaxed 32 starts, which were made by docking it at random sites. It then tried 16 changes to the lowest. Another learned potential relaxed 48 more starts. DFT relaxed 5 of the proposed structures.", "known_errors": ["Against 9 binding energies of H, O and small molecules on Ru, Rh and Ir, derived from measurements, the mean absolute error was 0.33 eV (29% of the mean size) in rev-vdW-DF2, 0.49 (43%) in r²SCAN+rVV10, 0.33 (29%) in optB88-vdW and 0.29 (25%) in RPBE. In rev-vdW-DF2, all of them were too strong. RPBE's error is mostly that of NH₃ and two alkanes, which it binds too weakly or not at all. In rev-vdW-DF2, 7 differences between them of over 0.2 eV (0.61 on average) were 25% off, and 100% had the right sign. So rev-vdW-DF2 missed our pass mark (0.2 eV and 25%, with differences under 50% off and 85% right in sign). Trends between faces are barely tested. No measured case had a halogen, a precursor or a large ligand, or was on Mo or a compound.", "A random 75 early fragments were searched again, about three times as hard and from another seed. In rev-vdW-DF2 that found a state over 0.1 eV lower (3% of a mean formation energy) in 6 of them, by at most 0.8 eV. The larger ones among them had had about 50 to 65 starts on PET-MAD, where later ones have 112."], "first_starts_that_became_something_else_on_PET-MAD": {"Cl* + H*": 29}, "adsorption_energy_eV": {"reaction": "HCl(g) → HCl*", "rev-vdW-DF2": -0.23, "r²SCAN+rVV10": -0.32, "optB88-vdW": -0.26, "RPBE": 0.19, "range": "0.51 eV, 204% of their mean size (0.09 eV without RPBE)", "signs": "differ, but only by RPBE's"}, "desorption": {"about": "Whole, by detailed balance with an ideal gas, assuming that every collision sticks with no barrier, on 15 sites a nm². It may react sooner. The adsorbate's atoms vibrate harmonically on a rigid slab, with imaginary modes and those under 50 cm⁻¹ raised to that, which understates the entropy of what is loosely bound.", "°C": [200, 300, 400], "rev-vdW-DF2_zero_point_change_on_adsorbing_eV": 0.02, "free_energy_of_adsorption_at_10_Pa_eV": {"rev-vdW-DF2": [0.68, 0.86, 1.03], "r²SCAN+rVV10": [0.59, 0.77, 0.94], "optB88-vdW": [0.65, 0.83, 1.0]}, "log10_rate_constant_per_s": {"rev-vdW-DF2": [11.3, 11.6, 11.8], "r²SCAN+rVV10": [10.4, 10.8, 11.1], "optB88-vdW": [11.0, 11.4, 11.6], "range": [0.9, 0.8, 0.7]}, "unbound_at_this_structure_or_too_weakly_bound_for_a_rate_in": ["RPBE"]}, "in_rev-vdW-DF2": {"bonded": "Cl to 1 Ni", "bonds_to_the_slab_Å": {"Cl1–Ni(s)": [2.56]}, "own_bonds_Å": {"Cl1–H2": 1.31}, "bader_charge_e": 0.03, "bader_charges_e": {"Cl1": -0.27, "H2": 0.29}, "work_function_eV": {"clean": 5.33, "with_it": 4.93}, "d_band_centre_of_the_bonded_atoms_when_clean_eV": -1.46, "moment_of_the_cell_μB": {"clean": 41.45, "with_it": 41.33}, "largest_move_of_a_slab_atom_Å": 0.09, "wavenumbers_cm-1": "34 40 70 75 212 2654", "structure_Å": "Cl1 0.00 0.00 2.64; H2 1.07 0.74 2.53; Ni(s) -0.13 -0.08 0.09"}, "run_times": ["a search for a fragment's poses with the learned potential PET-MAD (66 atoms): 161 s on 16 vCPUs (AMD EPYC).", "relaxations with a learned potential, and not DFT (66 atoms): 5 s on one shared H100.", "rev-vdW-DF2 relaxation of a slab, 6 runs (64 to 66 atoms): 78 to 358 s each on 16 vCPUs (AMD EPYC).", "rev-vdW-DF2 single point on a slab, with a search for lower electronic states, 3 runs (64 to 66 atoms): 145 to 207 s each on 16 vCPUs (AMD EPYC, Intel Xeon).", "r²SCAN+rVV10 single point on a slab, with a search for lower electronic states, 2 runs (64 to 66 atoms): 550 to 776 s each on 16 vCPUs (Intel Xeon).", "optB88-vdW single point on a slab, with a search for lower electronic states, 2 runs (64 to 66 atoms): 158 to 310 s each on 16 vCPUs (AMD EPYC, Intel Xeon).", "RPBE single point on a slab, with a search for lower electronic states, 2 runs (64 to 66 atoms): 105 to 316 s each on 16 vCPUs (AMD EPYC, Intel Xeon).", "rev-vdW-DF2 force constants of an adsorbate by finite differences in the DFT code (66 atoms): 305 s on 16 vCPUs (Intel Xeon)."]}